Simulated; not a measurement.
{"formula": "ScMn4Al8", "space_group": "I4/mmm", "property": "Bader charges", "method": {"name": "r²SCAN, with Bader's analysis of the density", "program": "our DFT code", "known_error": "In our tests on over 100 crystals, our DFT code's and VASP's mean charges of an element differed by 0.01 e in the median, and by about 0.3 e at most, in perchlorates, where our DFT code's match a calculation with all the electrons."}, "notes": ["Sites are numbered by element in the order of the structure's list, and are given only where an element's atoms differ by 0.05 e or more.", "A Bader charge is not an oxidation state: in a salt it's usually smaller, and in an alloy it also counts how the atoms share the space.", "Our own script averages the atoms' charges, and gives any maximum of the density on a bond between two like atoms of a non-metal or metalloid to those atoms.", "Electrons between the atoms, as in an electride, count as an atom's unless the density has a maximum there.", "The remaining notes are on the crystal's structure and ground state.", "r²SCAN can give a metal moments that are too large, or that the real one lacks, and can choose the wrong order."], "caution": "The crystal's structure or ground state is in some doubt; see the notes after the results.", "values": {"mean_charges_e": {"Sc": 1.52, "Mn": -1.46, "Al": 0.54}, "charges_of_unlike_sites_e": {"Al1": 0.44, "Al2": 0.64}, "mean_basin_volumes_Å3": {"Sc": 12.0, "Mn": 19.3, "Al": 13.2}}, "structure": {"cell": {"a": 8.786, "c": 5.046}, "sites": [["Sc", "2a", 0, 0, 0], ["Mn", "8f", 0.25, 0.25, 0.25], ["Al", "8i", 0.3381, 0, 0], ["Al", "8j", 0.2813, 0.5, 0]], "relaxed_in": "r²SCAN", "starting_structure": "a measured one from the Crystallography Open Database"}, "ground_state": {"method": "r²SCAN", "program": "our DFT code", "energy_above_hull_meV_per_atom": 17, "magnetic_order": "antiferromagnetic"}, "notes_on_the_results": {"notes": ["The remaining notes are on the crystal's structure and ground state.", "Against the structure on which the magnetic orders were first compared, the lowest one's relaxation strains the crystal by up to 2.7%."]}, "run_times": {"this_property": ["Our DFT code, r²SCAN single point with Bader charges (26 atoms, 250 k-points, spin-polarised): 32 s on 16 vCPUs (AMD EPYC)."]}}